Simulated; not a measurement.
{"formula": "Hf3SiO8", "space_group": "I-42m", "property": "elastic stiffness", "method": {"name": "r²SCAN, from the stresses under strains of about 1% with the atoms relaxed, at 0 K", "program": "dft", "known_error": "In our tests of r²SCAN on semiconductors and insulators without moments, the bulk modulus was typically 6% from the measured one (167 crystals), and the shear modulus 4%, mostly too high (57)."}, "notes": ["The constants are the independent ones, in Voigt's notation, with x along a and y in the plane of a and b.", "The values leave out spin–orbit coupling.", "The remaining notes are on the crystal's structure and ground state.", "The gap in r²SCAN is typically 20 to 30% too narrow, by our tests."], "values": {"bulk_modulus_GPa": null, "shear_modulus_GPa": null, "young_modulus_GPa": null, "poisson_ratio": null, "elastically_stable": false, "elastic_constants_GPa": {"C11": 365, "C12": 263, "C13": 137, "C33": 368, "C44": -5.9, "C66": 107}, "density_g_per_cm3": 9.07}, "structure": {"cell": {"a": 4.934, "c": 10.405}, "sites": [["Hf", "2a", 0, 0, 0], ["Hf", "4d", 0, 0.5, 0.25], ["Si", "2b", 0, 0, 0.5], ["O", "8i", 0.19, 0.19, 0.1614], ["O", "8i", 0.2026, 0.2026, 0.4162]], "relaxed_in": "r²SCAN", "starting_structure": "an ordered model of a disordered alloy, made by putting other elements into a structure from the Materials Project or the Crystallography Open Database and relaxing it with the learned potential PET-OMat"}, "ground_state": {"method": "r²SCAN", "program": "dft", "energy_above_hull_meV_per_atom": 58, "magnetic_order": "none"}, "notes_on_the_results": {"notes": ["The crystal is mechanically unstable, and has no moduli: the strain ε₄ lowers its energy."]}, "run_times": {"this_property": ["r²SCAN relaxation in a fixed cell for the elastic constants, 5 runs (12 atoms, 147 k-points): from 10 s (1 step) to 89 s (6 steps) on 4 vCPUs (Intel Xeon), summing to 4.6 min."]}}